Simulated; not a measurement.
{"formula": "Cu2In2SeS3", "space_group": "C2", "property": "infrared spectrum", "method": {"name": "r²SCAN, from the harmonic vibrations at Γ and the Born charges", "program": "dft", "known_error": "In our tests of r²SCAN on 200 measured infrared and Raman lines of 41 crystals, half of the frequencies were within 1.6% and nine in ten within 7%, soft ones worst, but no intensity was compared with a measurement."}, "notes": ["By symmetry, the optical modes are 10A + 11B, seen in both Raman and infrared spectra.", "The lines are at their harmonic, transverse frequencies. Stability away from Γ wasn't calculated. Only some are described one by one, mostly the strongest. Intensities are areas, averaged over directions and for a mole of the formula as it's written. A relative one has the largest as 100. Brackets give the direction of the field that is absorbed. Only the main shares of the kinetic energy are given. A line with no motion named may still stretch bonds.", "The remaining notes are on the crystal's structure and ground state.", "r²SCAN puts Cu's and Ag's filled d levels too high, so such a compound's gap is typically 0.6 to 1.1 eV too narrow, and can close."], "caution": "Some of these results are doubtful; see the notes after them.", "structure": {"cell": {"a": 12.567, "b": 5.592, "c": 5.586, "beta": 116.3}, "sites": [["Cu", "4c", 0.1324, 0, 0.3984], ["In", "4c", 0.1263, 0.4806, 0.8718], ["Se", "2a", 0, 0.7727, 0], ["S", "2b", 0, 0.2086, 0.5], ["S", "4c", 0.25, 0.7367, 0.7243]], "relaxed_in": "r²SCAN", "starting_structure": "a calculated one from the Open Quantum Materials Database"}, "values": {"infrared_active_lines": 21, "strongest_line_cm-1": null}, "ground_state": {"method": "r²SCAN", "program": "dft", "energy_above_hull_meV_per_atom": 3, "magnetic_order": "none"}, "notes_on_the_results": {"notes": ["In r²SCAN the least direct gap is only 0.29 eV, which is too small for us to rely on the response to a field. So the spectrum's numbers are only as calculated, and none but the number of lines counts as a value.", "Of the other modes, the infrared spectrum allows those at 69, 78, 80, 86, 90, 128, 141, 154, 163, 285 and 308 cm⁻¹.", "The second strongest line, at 204 cm⁻¹, is 94% as strong as the strongest, so a small error could make them change places.", "The Born charges, as means over directions and each element's atoms, are 0.93 for Cu, 2.90 for In, −1.72 for Se and −1.98 for S.", "The highest longitudinal wave lies at 329 cm⁻¹."]}, "run_times": {"this_property": ["r²SCAN DFPT Γ-point phonons, permittivity and Born charges with their ground state (8 atoms, 216 k-points, 8,064-point k-mesh for the field's response in a reduced basis): 2.0 h on 32 vCPUs (Intel Xeon)."]}}